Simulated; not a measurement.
{"series": "On fluorides and fluorinated surfaces, a metal atom takes 2 tfac in exchange for the surface's halide", "what_changes": "the surface", "about": "These values are gathered from the members' own records, and the series may have further members that aren't given here. A pair of members is compared in the methods that have both. The methods disagree on it if two put it in opposite orders, each by more than any stated margin, and it's otherwise too close to tell if one is within that margin. Signs are counted likewise. A percentage is null where the mean size is within the margin. Agreement between methods doesn't show that they're right.", "quantities": [{"quantity": "the energy to take up the last ligand from its acid, in eV", "methods_and_checks": ["A model of a step in thermal atomic layer etching. Materials and reagents are varied systematically, so this pair needn't be a known or workable etch. Each value is the energy of its equation's right side less the left, so a large positive one is a very unfavourable step. What isn't in square brackets is a gas. Each gas is the one written molecule, though some would condense or form dimers, as those of Al and Ga do strongly. Plane-wave PAW DFT, with no zero-point terms. Learned potentials proposed the structures, r²SCAN+rVV10 converged them, and any other method is a single point on those. RPBE has no dispersion term, so can put a state that dispersion binds, as it does a large adsorbed molecule, far too high. This sort missed our check against the temperatures at which chlorosilanes and TiCl₄ begin to etch fluoride powders, which tests only an order. Over 17 cases, the energy of an atom's whole removal from one flat face in r²SCAN+rVV10 put 28 of 38 like pairs (74%) in the measured order, where the mark was 75% and chance gives 50%. Those cases rest on seven slabs, and no other ligand or sort of surface was tested. With two or more ligands on the atom, one search alone can miss a far lower form. "], "members": [{"member": "GaF₃(01-12) at its fivefold site", "note": "[Ga with 1 tfac] + Htfac → [Ga with 2 tfac] + HF. tfac is trifluoroacetylacetonate. By a learned potential, the surface with 2 tfac on its Ga atom and 2 F fewer is metastable by about 1.4 eV.", "r²SCAN+rVV10": 0.52, "HSE06-D3(BJ)": 0.61, "rev-vdW-DF2": 0.6, "RPBE": 1.78, "ωB97M-V": 0.41}, {"member": "HfF₄(100)", "note": "[Hf with 1 tfac] + Htfac → [Hf with 2 tfac] + HF. tfac is trifluoroacetylacetonate.", "r²SCAN+rVV10": -0.36, "HSE06-D3(BJ)": -0.27, "rev-vdW-DF2": -0.05}, {"member": "InF₃(01-12)", "note": "[In with 1 tfac] + Htfac → [In with 2 tfac] + HF. With 2 tfac, 1 of the surface's own F has gone to a new site, and that state's energy includes this, on which the methods can differ much. tfac is trifluoroacetylacetonate. By a learned potential, the surface with 2 tfac on its In atom and 2 F fewer is metastable by about 0.3 eV.", "r²SCAN+rVV10": 0.1, "HSE06-D3(BJ)": 0.18, "rev-vdW-DF2": 0.25, "RPBE": 1.42, "ωB97M-V": 0.04}, {"member": "LaF₃(0001)", "note": "[La with 1 tfac] + Htfac → [La with 2 tfac] + HF. tfac is trifluoroacetylacetonate. By a learned potential, the surface with 2 tfac on its La atom and 2 F fewer is metastable by about 0.2 eV. Its own record lists a doubt.", "r²SCAN+rVV10": -0.02, "HSE06-D3(BJ)": 0.02, "rev-vdW-DF2": 0.18, "ωB97M-V": -0.22}, {"member": "MgF₂(110)", "note": "No reliable value was found."}, {"member": "ScF₃(100) at its fivefold site", "note": "[Sc with 1 tfac] + Htfac → [Sc with 2 tfac] + HF. tfac is trifluoroacetylacetonate. By a learned potential, the surface with 2 tfac on its Sc atom and 2 F fewer is metastable by about 1.3 eV. Its own record lists a doubt.", "HSE06-D3(BJ)": 0.65, "rev-vdW-DF2": 0.65, "RPBE": 1.85, "ωB97M-V": 0.3}, {"member": "SnF₄(001)", "note": "[Sn with 1 tfac] + Htfac → [Sn with 2 tfac] + HF. tfac is trifluoroacetylacetonate.", "r²SCAN+rVV10": 0.12, "HSE06-D3(BJ)": 0.28, "rev-vdW-DF2": -0.13, "RPBE": 0.41, "ωB97M-V": 0.03}, {"member": "ZnF₂(110)", "note": "[Zn with 1 tfac] + Htfac → [Zn with 2 tfac] + HF. With 2 tfac, 1 of the surface's own F has gone to a new site, and that state's energy includes this, on which the methods can differ much. With 2 tfac, a ligand is mainly bonded to a neighbouring Zn atom. tfac is trifluoroacetylacetonate. By a learned potential, the surface with 2 tfac on its Zn atom and 2 F fewer is metastable by about 0.9 eV.", "r²SCAN+rVV10": -0.08, "rev-vdW-DF2": 0.17, "RPBE": 1.87, "ωB97M-V": -0.05}, {"member": "fluorinated bixbyite In₂O₃(111), with 3.4 F per nm²", "note": "[In with 1 tfac] + Htfac → [In with 2 tfac] + HF. With 1 tfac, 1 of the surface's own F has gone to a new site, and that state's energy includes this, on which the methods can differ much. With 2 tfac, 2 of the surface's own F have gone to new sites, and that state's energy includes this, on which the methods can differ much. tfac is trifluoroacetylacetonate. By a learned potential, the surface with 2 tfac on its In atom and 2 F fewer is metastable by about 1.1 eV.", "r²SCAN+rVV10": 0.26, "HSE06-D3(BJ)": 0.21, "RPBE": 1.82, "ωB97M-V": 0.14}, {"member": "fluorinated monoclinic HfO₂(-111), with 18.3 F per nm²", "note": "[Hf with 1 tfac] + Htfac → [Hf with 2 tfac] + HF. It starts from a rebuilt surface, 1.19 eV below the prepared one in r²SCAN+rVV10, in which the Hf atom has already come out onto the surface, 6.3 Å from its site, and has 6 F as neighbours. An O and an F have also traded sites 8 Å from that atom, which gives 0.2 eV of that gain. With 1 tfac, 1 of the surface's own O has changed site. That state's energy includes this, on which the methods can differ much. With 2 tfac, 1 of the surface's own O has changed site. That state's energy includes this, on which the methods can differ much. tfac is trifluoroacetylacetonate. The whole face can rebuild to a lower form. Its own record lists a doubt.", "r²SCAN+rVV10": -0.62, "HSE06-D3(BJ)": -0.65, "rev-vdW-DF2": -0.45, "RPBE": 0.36, "ωB97M-V": -0.74}, {"member": "fluorinated monoclinic ZrO₂(-111), with 18.0 F per nm²", "note": "[Zr with 1 tfac] + Htfac → [Zr with 2 tfac] + HF. It starts from a rebuilt surface, 0.85 eV below the prepared one in r²SCAN+rVV10, in which the Zr atom has already come out onto the surface, 6.4 Å from its site, and has 6 F as neighbours. An O and an F have also traded sites 8 Å from that atom, which gives 0.2 eV of that gain. With 1 tfac, 1 of the surface's own O has changed site. That state's energy includes this, on which the methods can differ much. With 2 tfac, 1 of the surface's own O has changed site. That state's energy includes this, on which the methods can differ much. tfac is trifluoroacetylacetonate. The whole face can rebuild to a lower form. Its own record lists a doubt.", "r²SCAN+rVV10": -0.57, "HSE06-D3(BJ)": -0.59, "rev-vdW-DF2": -0.41}, {"member": "fluorinated rutile SnO₂(110), with 9.3 F per nm²", "note": "[Sn with 1 tfac] + Htfac → [Sn with 2 tfac] + HF. With 2 tfac, 2 of the surface's own O have changed site. That state's energy includes this, on which the methods can differ much. With 2 tfac, the Sn atom has moved 2.1 Å from its site, and is already partly removed. tfac is trifluoroacetylacetonate. By a learned potential, the surface with 2 tfac on its Sn atom and 2 F fewer is metastable by about 0.8 eV. Its own record lists a doubt.", "r²SCAN+rVV10": 0.46, "HSE06-D3(BJ)": 0.45, "rev-vdW-DF2": 0.35, "RPBE": 0.72}, {"member": "fluorinated wurtzite ZnO(10-10), with 11.9 F per nm²", "note": "[Zn with 1 tfac] + Htfac → [Zn with 2 tfac] + HF. With 1 tfac, 1 of the surface's own O has changed site. That state's energy includes this, on which the methods can differ much. With 2 tfac, 1 of the surface's own F has gone to a new site, and that state's energy includes this, on which the methods can differ much. tfac is trifluoroacetylacetonate. The whole face can rebuild to a lower form. Its own record lists a doubt.", "r²SCAN+rVV10": -0.21, "HSE06-D3(BJ)": 0.06, "ωB97M-V": -0.2}, {"member": "fluorinated β-Ga₂O₃(010), with 11.6 F per nm²", "note": "[Ga with 1 tfac] + Htfac → [Ga with 2 tfac] + HF. tfac is trifluoroacetylacetonate. By a learned potential, the surface with 2 tfac on its Ga atom and 2 F fewer is metastable by about 1.1 eV. The whole face can rebuild to a lower form.", "r²SCAN+rVV10": -0.17, "HSE06-D3(BJ)": -0.13, "rev-vdW-DF2": 0.01, "RPBE": 1.15, "ωB97M-V": -0.27}, {"member": "α-AlF₃(01-12) at its fivefold site", "note": "[Al with 1 tfac] + Htfac → [Al with 2 tfac] + HF. tfac is trifluoroacetylacetonate. By a learned potential, the surface with 2 tfac on its Al atom and 2 F fewer is metastable by about 1.9 eV.", "r²SCAN+rVV10": 0.74, "HSE06-D3(BJ)": 0.85, "rev-vdW-DF2": 0.87, "RPBE": 2.11, "ωB97M-V": 0.59}, {"member": "α-AlF₃(01-12) at its sixfold site", "note": "[Al with 1 tfac] + Htfac → [Al with 2 tfac] + HF. tfac is trifluoroacetylacetonate. By a learned potential, the surface with 2 tfac on its Al atom and 2 F fewer is metastable by about 1.2 eV.", "r²SCAN+rVV10": 0.01, "HSE06-D3(BJ)": 0.31, "rev-vdW-DF2": 0.28, "RPBE": 1.8, "ωB97M-V": -0.07}, {"member": "α-AlF₃(01-12) with one added AlF₃ unit", "note": "[Al with 1 tfac] + Htfac → [Al with 2 tfac] + HF. tfac is trifluoroacetylacetonate.", "r²SCAN+rVV10": -0.83, "rev-vdW-DF2": -0.56, "ωB97M-V": -0.87}, {"member": "β-ZrF₄(100)", "note": "[Zr with 1 tfac] + Htfac → [Zr with 2 tfac] + HF. tfac is trifluoroacetylacetonate.", "r²SCAN+rVV10": -0.28, "HSE06-D3(BJ)": -0.14, "rev-vdW-DF2": 0.04, "ωB97M-V": -0.38}, {"member": "β-ZrF₄(100) with one added ZrF₄ unit", "note": "[Zr with 1 tfac] + Htfac → [Zr with 2 tfac] + HF. It starts from a rebuilt surface, 0.06 eV below the prepared one in r²SCAN+rVV10, in which the Zr atom has 6 F as neighbours. HSE06-D3(BJ), rev-vdW-DF2 and above all RPBE put the prepared surface below the rebuilt one, which shifts their values wherever only one side is rebuilt. With 2 tfac, 1 of the surface's own F has gone to a new site, and that state's energy includes this, on which the methods can differ much. tfac is trifluoroacetylacetonate. Its own record lists a doubt.", "r²SCAN+rVV10": -0.51, "rev-vdW-DF2": -0.41, "RPBE": 0.22, "ωB97M-V": -0.59}]}, {"quantity": "the energy for the atom to leave with its ligands, in eV", "methods_and_checks": ["A model of a step in thermal atomic layer etching. Materials and reagents are varied systematically, so this pair needn't be a known or workable etch. Each value is the energy of its equation's right side less the left, so a large positive one is a very unfavourable step. What isn't in square brackets is a gas. Each gas is the one written molecule, though some would condense or form dimers, as those of Al and Ga do strongly. Plane-wave PAW DFT, with no zero-point terms. Learned potentials proposed the structures, r²SCAN+rVV10 converged them, and any other method is a single point on those. RPBE has no dispersion term, so can put a state that dispersion binds, as it does a large adsorbed molecule, far too high. This sort missed our check against the temperatures at which chlorosilanes and TiCl₄ begin to etch fluoride powders, which tests only an order. Over 17 cases, the energy of an atom's whole removal from one flat face in r²SCAN+rVV10 put 28 of 38 like pairs (74%) in the measured order, where the mark was 75% and chance gives 50%. Those cases rest on seven slabs, and no other ligand or sort of surface was tested. With two or more ligands on the atom, one search alone can miss a far lower form. "], "members": [{"member": "GaF₃(01-12) at its fivefold site", "note": "[Ga with 2 tfac] → [vacancy] + GaF(tfac)₂. By a learned potential, the surface with 2 tfac on its Ga atom and 2 F fewer is metastable by about 1.4 eV. In r²SCAN+rVV10 the vacancy can heal by 1.1 eV.", "r²SCAN+rVV10": 4.41, "HSE06-D3(BJ)": 3.56, "rev-vdW-DF2": 3.17, "RPBE": -0.29, "ωB97M-V": 4.26}, {"member": "HfF₄(100)", "note": "[Hf with 2 tfac] → [vacancy] + HfF₂(tfac)₂.", "r²SCAN+rVV10": 4.46, "HSE06-D3(BJ)": 3.91, "rev-vdW-DF2": 3.13, "ωB97M-V": 4.55}, {"member": "InF₃(01-12)", "note": "[In with 2 tfac] → [vacancy] + InF(tfac)₂. With 2 tfac, 1 of the surface's own F has gone to a new site, and that state's energy includes this, on which the methods can differ much. By a learned potential, the surface with 2 tfac on its In atom and 2 F fewer is metastable by about 0.3 eV.", "r²SCAN+rVV10": 3.84, "HSE06-D3(BJ)": 3.36, "rev-vdW-DF2": 2.88, "RPBE": 0.05, "ωB97M-V": 3.71}, {"member": "LaF₃(0001)", "note": "[La with 2 tfac] → [vacancy] + LaF(tfac)₂. By a learned potential, the surface with 2 tfac on its La atom and 2 F fewer is metastable by about 0.2 eV. Its own record lists a doubt.", "r²SCAN+rVV10": 5.83, "HSE06-D3(BJ)": 5.27, "rev-vdW-DF2": 4.64, "ωB97M-V": 6.1}, {"member": "MgF₂(110)", "note": "No reliable value was found."}, {"member": "ScF₃(100) at its fivefold site", "note": "[Sc with 2 tfac] → [vacancy] + ScF(tfac)₂. By a learned potential, the surface with 2 tfac on its Sc atom and 2 F fewer is metastable by about 1.3 eV. In r²SCAN+rVV10 the vacancy can heal by 0.5 eV. Its own record lists a doubt.", "r²SCAN+rVV10": 4.51, "HSE06-D3(BJ)": 4.63, "rev-vdW-DF2": 3.94, "ωB97M-V": 4.65}, {"member": "SnF₄(001)", "note": "[Sn with 2 tfac] → [vacancy] + SnF₂(tfac)₂.", "r²SCAN+rVV10": 3.81, "HSE06-D3(BJ)": 3.15, "rev-vdW-DF2": 2.98, "RPBE": 0.5, "ωB97M-V": 3.65}, {"member": "ZnF₂(110)", "note": "[Zn with 2 tfac] → [vacancy] + Zn(tfac)₂. With 2 tfac, 1 of the surface's own F has gone to a new site, and that state's energy includes this, on which the methods can differ much. With 2 tfac, a ligand is mainly bonded to a neighbouring Zn atom. By a learned potential, the surface with 2 tfac on its Zn atom and 2 F fewer is metastable by about 0.9 eV. In r²SCAN+rVV10 the vacancy can heal by 0.7 eV.", "r²SCAN+rVV10": 3.47, "HSE06-D3(BJ)": 2.63, "rev-vdW-DF2": 2.33, "RPBE": -1.2, "ωB97M-V": 3.25}, {"member": "fluorinated bixbyite In₂O₃(111), with 3.4 F per nm²", "note": "[In with 2 tfac] → [vacancy] + InF(tfac)₂. With 2 tfac, 2 of the surface's own F have gone to new sites, and that state's energy includes this, on which the methods can differ much. By a learned potential, the surface with 2 tfac on its In atom and 2 F fewer is metastable by about 1.1 eV.", "r²SCAN+rVV10": 5.34, "HSE06-D3(BJ)": 5.01, "rev-vdW-DF2": 4.05, "ωB97M-V": 5.49}, {"member": "fluorinated monoclinic HfO₂(-111), with 18.3 F per nm²", "note": "[Hf with 2 tfac] → [vacancy] + HfF₂(tfac)₂. It starts from a rebuilt surface, 1.19 eV below the prepared one in r²SCAN+rVV10, in which the Hf atom has already come out onto the surface, 6.3 Å from its site, and has 6 F as neighbours. An O and an F have also traded sites 8 Å from that atom, which gives 0.2 eV of that gain. With 2 tfac, 1 of the surface's own O has changed site. That state's energy includes this, on which the methods can differ much. The whole face can rebuild to a lower form. Its own record lists a doubt.", "r²SCAN+rVV10": 3.76, "HSE06-D3(BJ)": 3.59, "rev-vdW-DF2": 2.84, "RPBE": 0.05, "ωB97M-V": 3.91}, {"member": "fluorinated monoclinic ZrO₂(-111), with 18.0 F per nm²", "note": "[Zr with 2 tfac] → [vacancy] + ZrF₂(tfac)₂. It starts from a rebuilt surface, 0.85 eV below the prepared one in r²SCAN+rVV10, in which the Zr atom has already come out onto the surface, 6.4 Å from its site, and has 6 F as neighbours. An O and an F have also traded sites 8 Å from that atom, which gives 0.2 eV of that gain. With 2 tfac, 1 of the surface's own O has changed site. That state's energy includes this, on which the methods can differ much. The whole face can rebuild to a lower form. Its own record lists a doubt.", "r²SCAN+rVV10": 3.62, "HSE06-D3(BJ)": 3.55, "rev-vdW-DF2": 2.79, "RPBE": -0.01, "ωB97M-V": 3.78}, {"member": "fluorinated rutile SnO₂(110), with 9.3 F per nm²", "note": "[Sn with 2 tfac] → [vacancy] + SnF₂(tfac)₂. With 2 tfac, 2 of the surface's own O have changed site. That state's energy includes this, on which the methods can differ much. With 2 tfac, the Sn atom has moved 2.1 Å from its site, and is already partly removed. By a learned potential, the surface with 2 tfac on its Sn atom and 2 F fewer is metastable by about 0.8 eV. Its own record lists a doubt.", "r²SCAN+rVV10": 4.39, "HSE06-D3(BJ)": 4.26, "rev-vdW-DF2": 3.36, "RPBE": 0.54, "ωB97M-V": 4.56}, {"member": "fluorinated wurtzite ZnO(10-10), with 11.9 F per nm²", "note": "[Zn with 2 tfac] → [vacancy] + Zn(tfac)₂. With 2 tfac, 1 of the surface's own F has gone to a new site, and that state's energy includes this, on which the methods can differ much. Around the vacancy, 1 of the surface's own O has changed site. That state's energy includes this, on which the methods can differ much. The whole face can rebuild to a lower form. Its own record lists a doubt.", "r²SCAN+rVV10": 2.75, "HSE06-D3(BJ)": 2.12, "rev-vdW-DF2": 1.73, "ωB97M-V": 2.68}, {"member": "fluorinated β-Ga₂O₃(010), with 11.6 F per nm²", "note": "[Ga with 2 tfac] → [vacancy] + GaF(tfac)₂. By a learned potential, the surface with 2 tfac on its Ga atom and 2 F fewer is metastable by about 1.1 eV. In r²SCAN+rVV10 the vacancy can heal by 1.2 eV. The whole face can rebuild to a lower form.", "r²SCAN+rVV10": 4.95, "HSE06-D3(BJ)": 4.25, "rev-vdW-DF2": 3.79, "RPBE": 0.37, "ωB97M-V": 4.96}, {"member": "α-AlF₃(01-12) at its fivefold site", "note": "[Al with 2 tfac] → [vacancy] + AlF(tfac)₂. By a learned potential, the surface with 2 tfac on its Al atom and 2 F fewer is metastable by about 1.9 eV. In r²SCAN+rVV10 the vacancy can heal by 0.7 eV.", "r²SCAN+rVV10": 5.36, "HSE06-D3(BJ)": 4.54, "rev-vdW-DF2": 4.18, "RPBE": 0.54, "ωB97M-V": 5.2}, {"member": "α-AlF₃(01-12) at its sixfold site", "note": "[Al with 2 tfac] → [vacancy] + AlF(tfac)₂. By a learned potential, the surface with 2 tfac on its Al atom and 2 F fewer is metastable by about 1.2 eV. In r²SCAN+rVV10 the vacancy can heal by 0.8 eV.", "r²SCAN+rVV10": 6.15, "HSE06-D3(BJ)": 5.14, "rev-vdW-DF2": 4.82, "RPBE": 0.94, "ωB97M-V": 5.93}, {"member": "α-AlF₃(01-12) with one added AlF₃ unit", "note": "[Al with 2 tfac] → [vacancy] + AlF(tfac)₂.", "r²SCAN+rVV10": 4.08, "HSE06-D3(BJ)": 3.4, "rev-vdW-DF2": 3.2, "RPBE": 0.56, "ωB97M-V": 3.89}, {"member": "β-ZrF₄(100)", "note": "[Zr with 2 tfac] → [vacancy] + ZrF₂(tfac)₂.", "r²SCAN+rVV10": 4.16, "HSE06-D3(BJ)": 3.71, "rev-vdW-DF2": 2.93, "ωB97M-V": 4.24}, {"member": "β-ZrF₄(100) with one added ZrF₄ unit", "note": "[Zr with 2 tfac] → [vacancy] + ZrF₂(tfac)₂. It starts from a rebuilt surface, 0.06 eV below the prepared one in r²SCAN+rVV10, in which the Zr atom has 6 F as neighbours. HSE06-D3(BJ), rev-vdW-DF2 and above all RPBE put the prepared surface below the rebuilt one, which shifts their values wherever only one side is rebuilt. With 2 tfac, 1 of the surface's own F has gone to a new site, and that state's energy includes this, on which the methods can differ much. Its own record lists a doubt.", "r²SCAN+rVV10": 2.85, "HSE06-D3(BJ)": 2.53, "rev-vdW-DF2": 2.09, "RPBE": -0.13, "ωB97M-V": 2.87}]}, {"quantity": "the energy of the whole removal from this site, in eV", "methods_and_checks": ["A model of a step in thermal atomic layer etching. Materials and reagents are varied systematically, so this pair needn't be a known or workable etch. Each value is the energy of its equation's right side less the left, so a large positive one is a very unfavourable step. What isn't in square brackets is a gas. Each gas is the one written molecule, though some would condense or form dimers, as those of Al and Ga do strongly. Plane-wave PAW DFT, with no zero-point terms. Learned potentials proposed the structures, r²SCAN+rVV10 converged them, and any other method is a single point on those. RPBE has no dispersion term, so can put a state that dispersion binds, as it does a large adsorbed molecule, far too high. This sort missed our check against the temperatures at which chlorosilanes and TiCl₄ begin to etch fluoride powders, which tests only an order. Over 17 cases, the energy of an atom's whole removal from one flat face in r²SCAN+rVV10 put 28 of 38 like pairs (74%) in the measured order, where the mark was 75% and chance gives 50%. Those cases rest on seven slabs, and no other ligand or sort of surface was tested. With two or more ligands on the atom, one search alone can miss a far lower form. "], "members": [{"member": "GaF₃(01-12) at its fivefold site", "note": "[surface] + 2 Htfac → [vacancy] + GaF(tfac)₂ + 2 HF. In r²SCAN+rVV10 the vacancy can heal by 1.1 eV.", "r²SCAN+rVV10": 3.69, "HSE06-D3(BJ)": 3.22, "rev-vdW-DF2": 2.96, "ωB97M-V": 3.4}, {"member": "HfF₄(100)", "note": "[surface] + 2 Htfac → [vacancy] + HfF₂(tfac)₂ + 2 HF.", "r²SCAN+rVV10": 3.1, "HSE06-D3(BJ)": 2.74, "rev-vdW-DF2": 2.38, "RPBE": 1.12, "ωB97M-V": 2.97}, {"member": "InF₃(01-12)", "note": "[surface] + 2 Htfac → [vacancy] + InF(tfac)₂ + 2 HF.", "r²SCAN+rVV10": 3.54, "HSE06-D3(BJ)": 3.13, "rev-vdW-DF2": 2.84, "RPBE": 1.86, "ωB97M-V": 3.27}, {"member": "LaF₃(0001)", "note": "[surface] + 2 Htfac → [vacancy] + LaF(tfac)₂ + 2 HF. Its own record lists a doubt.", "r²SCAN+rVV10": 5.59, "HSE06-D3(BJ)": 5.03, "rev-vdW-DF2": 4.76, "RPBE": 2.75, "ωB97M-V": 5.55}, {"member": "MgF₂(110)", "note": "[surface] + 2 Htfac → [vacancy] + Mg(tfac)₂ + 2 HF. In r²SCAN+rVV10 the vacancy can heal by 1.0 eV.", "r²SCAN+rVV10": 4.51, "HSE06-D3(BJ)": 4.21, "rev-vdW-DF2": 3.98, "RPBE": 3.08, "ωB97M-V": 4.21}, {"member": "ScF₃(100) at its fivefold site", "note": "[surface] + 2 Htfac → [vacancy] + ScF(tfac)₂ + 2 HF. In r²SCAN+rVV10 the vacancy can heal by 0.5 eV. Its own record lists a doubt.", "r²SCAN+rVV10": 3.84, "HSE06-D3(BJ)": 4.28, "rev-vdW-DF2": 3.79, "RPBE": 3.92, "ωB97M-V": 3.75}, {"member": "SnF₄(001)", "note": "[surface] + 2 Htfac → [vacancy] + SnF₂(tfac)₂ + 2 HF.", "r²SCAN+rVV10": 3.65, "HSE06-D3(BJ)": 3.25, "rev-vdW-DF2": 2.66, "ωB97M-V": 3.33}, {"member": "ZnF₂(110)", "note": "[surface] + 2 Htfac → [vacancy] + Zn(tfac)₂ + 2 HF. In r²SCAN+rVV10 the vacancy can heal by 0.7 eV.", "r²SCAN+rVV10": 2.86, "HSE06-D3(BJ)": 2.42, "rev-vdW-DF2": 2.25, "RPBE": 1.26, "ωB97M-V": 2.62}, {"member": "fluorinated bixbyite In₂O₃(111), with 3.4 F per nm²", "note": "[surface] + 2 Htfac → [vacancy] + InF(tfac)₂ + 2 HF.", "r²SCAN+rVV10": 5.33, "HSE06-D3(BJ)": 4.9, "rev-vdW-DF2": 4.54, "RPBE": 3.24, "ωB97M-V": 5.28}, {"member": "fluorinated monoclinic HfO₂(-111), with 18.3 F per nm²", "note": "[surface] + 2 Htfac → [vacancy] + HfF₂(tfac)₂ + 2 HF. It starts from a rebuilt surface, 1.19 eV below the prepared one in r²SCAN+rVV10, in which the Hf atom has already come out onto the surface, 6.3 Å from its site, and has 6 F as neighbours. An O and an F have also traded sites 8 Å from that atom, which gives 0.2 eV of that gain. The whole face can rebuild to a lower form. Its own record lists a doubt.", "r²SCAN+rVV10": 2.23, "HSE06-D3(BJ)": 2.1, "rev-vdW-DF2": 1.88, "RPBE": 1.34, "ωB97M-V": 2.15}, {"member": "fluorinated monoclinic ZrO₂(-111), with 18.0 F per nm²", "note": "[surface] + 2 Htfac → [vacancy] + ZrF₂(tfac)₂ + 2 HF. It starts from a rebuilt surface, 0.85 eV below the prepared one in r²SCAN+rVV10, in which the Zr atom has already come out onto the surface, 6.4 Å from its site, and has 6 F as neighbours. An O and an F have also traded sites 8 Å from that atom, which gives 0.2 eV of that gain. The whole face can rebuild to a lower form. Its own record lists a doubt.", "r²SCAN+rVV10": 2.24, "HSE06-D3(BJ)": 2.1, "rev-vdW-DF2": 1.89, "RPBE": 1.33, "ωB97M-V": 2.13}, {"member": "fluorinated rutile SnO₂(110), with 9.3 F per nm²", "note": "[surface] + 2 Htfac → [vacancy] + SnF₂(tfac)₂ + 2 HF. Its own record lists a doubt.", "r²SCAN+rVV10": 5.04, "HSE06-D3(BJ)": 4.95, "rev-vdW-DF2": 4.07, "RPBE": 2.67, "ωB97M-V": 5.02}, {"member": "fluorinated wurtzite ZnO(10-10), with 11.9 F per nm²", "note": "[surface] + 2 Htfac → [vacancy] + Zn(tfac)₂ + 2 HF. Around the vacancy, 1 of the surface's own O has changed site. That state's energy includes this, on which the methods can differ much. The whole face can rebuild to a lower form. Its own record lists a doubt.", "r²SCAN+rVV10": 1.59, "HSE06-D3(BJ)": 1.43, "rev-vdW-DF2": 1.37, "RPBE": 0.84, "ωB97M-V": 1.44}, {"member": "fluorinated β-Ga₂O₃(010), with 11.6 F per nm²", "note": "[surface] + 2 Htfac → [vacancy] + GaF(tfac)₂ + 2 HF. In r²SCAN+rVV10 the vacancy can heal by 1.2 eV. The whole face can rebuild to a lower form.", "r²SCAN+rVV10": 3.9, "HSE06-D3(BJ)": 3.34, "rev-vdW-DF2": 3.21, "RPBE": 1.84, "ωB97M-V": 3.76}, {"member": "α-AlF₃(01-12) at its fivefold site", "note": "[surface] + 2 Htfac → [vacancy] + AlF(tfac)₂ + 2 HF. In r²SCAN+rVV10 the vacancy can heal by 0.7 eV.", "r²SCAN+rVV10": 4.63, "HSE06-D3(BJ)": 4.17, "rev-vdW-DF2": 3.94, "RPBE": 2.79, "ωB97M-V": 4.31}, {"member": "α-AlF₃(01-12) at its sixfold site", "note": "[surface] + 2 Htfac → [vacancy] + AlF(tfac)₂ + 2 HF. In r²SCAN+rVV10 the vacancy can heal by 0.8 eV.", "r²SCAN+rVV10": 4.69, "HSE06-D3(BJ)": 4.24, "rev-vdW-DF2": 4.0, "RPBE": 2.87, "ωB97M-V": 4.37}, {"member": "α-AlF₃(01-12) with one added AlF₃ unit", "note": "[surface] + 2 Htfac → [vacancy] + AlF(tfac)₂ + 2 HF.", "r²SCAN+rVV10": 2.45, "HSE06-D3(BJ)": 2.13, "rev-vdW-DF2": 2.03, "RPBE": 1.36, "ωB97M-V": 2.16}, {"member": "β-ZrF₄(100)", "note": "[surface] + 2 Htfac → [vacancy] + ZrF₂(tfac)₂ + 2 HF.", "r²SCAN+rVV10": 3.03, "HSE06-D3(BJ)": 2.73, "rev-vdW-DF2": 2.36, "RPBE": 1.09, "ωB97M-V": 2.92}, {"member": "β-ZrF₄(100) with one added ZrF₄ unit", "note": "[surface] + 2 Htfac → [vacancy] + ZrF₂(tfac)₂ + 2 HF. It starts from a rebuilt surface, 0.06 eV below the prepared one in r²SCAN+rVV10, in which the Zr atom has 6 F as neighbours. HSE06-D3(BJ), rev-vdW-DF2 and above all RPBE put the prepared surface below the rebuilt one, which shifts their values wherever only one side is rebuilt. Its own record lists a doubt.", "HSE06-D3(BJ)": 1.17, "ωB97M-V": 1.54}]}, {"quantity": "the energy of the whole removal from the bulk crystal, in eV", "methods_and_checks": ["A model of a step in thermal atomic layer etching. Materials and reagents are varied systematically, so this pair needn't be a known or workable etch. Each value is the energy of its equation's right side less the left, so a large positive one is a very unfavourable step. What isn't in square brackets is a gas. Each gas is the one written molecule, though some would condense or form dimers, as those of Al and Ga do strongly. Plane-wave PAW DFT, with no zero-point terms. Learned potentials proposed the structures, r²SCAN+rVV10 converged them, and any other method is a single point on those. RPBE has no dispersion term, so can put a state that dispersion binds, as it does a large adsorbed molecule, far too high. This sort missed our check against the temperatures at which chlorosilanes and TiCl₄ begin to etch fluoride powders, which tests only an order. Over 17 cases, the energy of an atom's whole removal from one flat face in r²SCAN+rVV10 put 28 of 38 like pairs (74%) in the measured order, where the mark was 75% and chance gives 50%. Those cases rest on seven slabs, and no other ligand or sort of surface was tested. With two or more ligands on the atom, one search alone can miss a far lower form. "], "members": [{"member": "GaF₃(01-12) at its fivefold site", "note": "[Ga's share of the crystal] + 2 Htfac → GaF(tfac)₂ + 2 HF. It doesn't depend on the face.", "r²SCAN+rVV10": 1.86, "HSE06-D3(BJ)": 1.52, "rev-vdW-DF2": 1.44, "RPBE": 0.77, "ωB97M-V": 1.61}, {"member": "HfF₄(100)", "note": "[Hf's share of the crystal] + 2 Htfac → HfF₂(tfac)₂ + 2 HF. It doesn't depend on the face.", "r²SCAN+rVV10": 2.18, "HSE06-D3(BJ)": 1.9, "rev-vdW-DF2": 1.67, "RPBE": 0.8, "ωB97M-V": 2.05}, {"member": "InF₃(01-12)", "note": "[In's share of the crystal] + 2 Htfac → InF(tfac)₂ + 2 HF. It doesn't depend on the face.", "r²SCAN+rVV10": 2.35, "HSE06-D3(BJ)": 2.05, "rev-vdW-DF2": 1.93, "RPBE": 1.31, "ωB97M-V": 2.11}, {"member": "LaF₃(0001)", "note": "[La's share of the crystal] + 2 Htfac → LaF(tfac)₂ + 2 HF. It doesn't depend on the face. Its own record lists a doubt.", "r²SCAN+rVV10": 3.86, "HSE06-D3(BJ)": 3.56, "rev-vdW-DF2": 3.37, "RPBE": 2.08, "ωB97M-V": 3.78}, {"member": "MgF₂(110)", "note": "[Mg's share of the crystal] + 2 Htfac → Mg(tfac)₂ + 2 HF. It doesn't depend on the face.", "r²SCAN+rVV10": 2.68, "HSE06-D3(BJ)": 2.5, "rev-vdW-DF2": 2.38, "RPBE": 1.75, "ωB97M-V": 2.43}, {"member": "ScF₃(100) at its fivefold site", "note": "[Sc's share of the crystal] + 2 Htfac → ScF(tfac)₂ + 2 HF. It doesn't depend on the face. Its own record lists a doubt.", "r²SCAN+rVV10": 2.56, "HSE06-D3(BJ)": 2.45, "rev-vdW-DF2": 2.27, "RPBE": 1.83, "ωB97M-V": 2.44}, {"member": "SnF₄(001)", "note": "[Sn's share of the crystal] + 2 Htfac → SnF₂(tfac)₂ + 2 HF. It doesn't depend on the face.", "r²SCAN+rVV10": 1.22, "HSE06-D3(BJ)": 0.96, "rev-vdW-DF2": 0.85, "RPBE": 0.3, "ωB97M-V": 1.0}, {"member": "ZnF₂(110)", "note": "[Zn's share of the crystal] + 2 Htfac → Zn(tfac)₂ + 2 HF. It doesn't depend on the face.", "HSE06-D3(BJ)": 1.41, "rev-vdW-DF2": 1.32, "RPBE": 0.71, "ωB97M-V": 1.49}, {"member": "α-AlF₃(01-12) at its fivefold site", "note": "[Al's share of the crystal] + 2 Htfac → AlF(tfac)₂ + 2 HF. It doesn't depend on the face.", "r²SCAN+rVV10": 2.37, "HSE06-D3(BJ)": 2.07, "rev-vdW-DF2": 2.01, "RPBE": 1.36, "ωB97M-V": 2.1}, {"member": "α-AlF₃(01-12) at its sixfold site", "note": "[Al's share of the crystal] + 2 Htfac → AlF(tfac)₂ + 2 HF. It doesn't depend on the face.", "r²SCAN+rVV10": 2.37, "HSE06-D3(BJ)": 2.07, "rev-vdW-DF2": 2.01, "RPBE": 1.36, "ωB97M-V": 2.1}, {"member": "α-AlF₃(01-12) with one added AlF₃ unit", "note": "[Al's share of the crystal] + 2 Htfac → AlF(tfac)₂ + 2 HF. It doesn't depend on the face.", "r²SCAN+rVV10": 2.37, "HSE06-D3(BJ)": 2.07, "rev-vdW-DF2": 2.01, "RPBE": 1.36, "ωB97M-V": 2.1}, {"member": "β-ZrF₄(100)", "note": "[Zr's share of the crystal] + 2 Htfac → ZrF₂(tfac)₂ + 2 HF. It doesn't depend on the face.", "r²SCAN+rVV10": 2.18, "HSE06-D3(BJ)": 1.92, "RPBE": 0.81, "ωB97M-V": 2.04}, {"member": "β-ZrF₄(100) with one added ZrF₄ unit", "note": "[Zr's share of the crystal] + 2 Htfac → ZrF₂(tfac)₂ + 2 HF. It doesn't depend on the face. Its own record lists a doubt.", "r²SCAN+rVV10": 2.18, "HSE06-D3(BJ)": 1.92, "RPBE": 0.81, "ωB97M-V": 2.04}]}]}